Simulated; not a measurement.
{"material": "amorphous SiO₂/largely crystalline HfO₂ with an oxide layer of Ga", "family": "dipole layers between amorphous silica and largely crystalline hafnia", "design": {"dopant": "Ga", "codopant": null, "share": 50}, "added_cations_1e14_per_cm2": {"Ga": 7.26}, "method": "Learned potentials made this structure. NEP89 quenched the two films, and PET-MAD relaxed them, and then, with every mass set to 25 u, melted the middle of the stack at 5000 K, held it at 3200 K for 4.5 ps, cooled it to 1400 K in 9 ps and then to 100 K, and relaxed it. r²SCAN at 500 eV (PAW, Γ point, dipole correction) then relaxed it for up to 12 steps, towards 0.12 eV/Å. Atoms tagged 0 stayed where the potentials put them, and those tagged 2 moved as one body. The undoped stacks' and crystalline oxides' values were calculated beforehand in the DFT code, with the same PAW files. A threshold shift is the vacuum step of a blank, which is the same stack with a layer of HfO₂, less this stack's.", "check_against_measurements": "This method missed its check: for six elements, differences between mean shifts were 0.32 V off, where 0.25 was allowed and predicting no change gives 0.44. That supports a large change's direction, and not its size. The other quantities are unchecked. No measured shift was compared for Ga.", "limits": "There is no silicon channel, gate metal or fixed charge, and the layer was put at the interface by hand. The potentials have no explicit long-range electrostatics. PET-MAD's energies favour large dipoles more than r²SCAN's do, so it probably exaggerates differences between layers. The slab's free faces can set its gap. The melt's height is fixed by an assumed volume for each oxide, which the added thickness mostly repeats.", "note": "This is one small glass. Its step scatters from glass to glass by 0.6 to 1.2 V, depending on the layer, so only the mean of many is a prediction. A state's shares are as the DFT code divides it among the atoms, and another division would give other shares.", "zero_of_the_shifts": "The blank only adds HfO₂ to HfO₂, which should shift nothing, yet its vacuum step lies 0.26 ± 0.05 V from that of the stack with no layer, for an unknown cause. So the zero of these shifts is unsure by about that much, and those from the blank were mostly more negative than the measured ones.", "threshold_shift_of_all_cells_V": {"mean": 0.137, "standard_error": 0.067, "cells": 128, "mean_from_the_stack_with_no_layer": 0.402}, "r2SCAN": {"vacuum_step_hafnia_less_silica_eV": -2.291, "slab_gap_eV": 3.636, "highest_filled_state_shares": {"O": 0.95, "Si": 0.02, "Hf": 0.01, "Ga": 0.02}, "lowest_empty_state_shares": {"O": 0.49, "Si": 0.0, "Hf": 0.21, "Ga": 0.3}, "threshold_shift_V": 1.015, "largest_force_left_eV_per_angstrom": 0.109, "dopants": {"Ga": {"effective_coordination_number": 4.02, "oxygen_bond_angstrom": 1.876, "share_of_its_oxygens_on_Si": 0.11, "share_of_its_oxygens_on_Hf": 0.86}}, "Si_O_Si_bridges": 44, "oxygens_on_one_Si": 8, "O_O_bonds": 0}, "structure_from_the_learned_potentials": {"cell_angstrom": [10.5, 10.5, 29.0], "elements": "O O O O O O Si O Si Si Si O O O O O Si Si Si O O O O O O Si Si Si O O O Si O O O O Si O O O O Si O O O O Si Si O O Si Si O O Si O O O O O Si Si Si Si O O O Si O O O Si O O Hf O O Hf Hf Hf O O O Hf O O O O Hf O O O Hf O O Hf O O O O Hf O Hf O O Hf O O O O O O Hf Hf Hf O Hf Hf O O O Hf Hf O Hf O O O Hf O Hf O O O O O O O O Hf Hf O O Hf O Ga O Ga Ga O O O O O Ga Ga Ga O Ga O Ga O O O", "tags": "01000110010010111010110110011101111010000110111101110000110000011010101022221112112112212212212122211122122221112211111112221112121121212122221111111111111111111111", "positions_angstrom": [[2.609, 7.785, 8.433], [7.31, 5.293, 12.04], [5.663, 5.964, 8.65], [4.306, 8.141, 6.485], [8.296, 1.01, 6.322], [8.384, 7.186, 17.209], [8.58, 1.177, 12.329], [8.242, 5.737, 7.645], [5.286, 4.387, 8.584], [10.027, 6.692, 13.363], [10.488, 8.053, 6.599], [6.395, 3.799, 7.575], [4.074, 2.436, 12.033], [2.153, 3.563, 5.865], [5.282, 3.74, 10.051], [0.971, 9.721, 9.81], [1.017, 4.448, 12.092], [8.825, 5.439, 6.159], [1.265, 8.202, 9.291], [3.838, 4.085, 7.922], [2.698, 3.58, 10.009], [0.921, 7.514, 13.265], [0.274, 1.742, 6.155], [7.688, 2.561, 12.131], [3.757, 8.878, 15.076], [6.728, 1.001, 6.652], [0.624, 3.317, 6.399], [3.736, 9.232, 13.477], [7.824, 6.82, 9.914], [9.481, 0.777, 11.007], [6.477, 1.127, 8.28], [5.449, 0.428, 9.328], [9.449, 6.78, 14.892], [6.174, 10.376, 10.644], [4.208, 1.399, 9.642], [6.797, 8.0, 7.669], [1.17, 3.374, 9.489], [1.538, 8.068, 6.081], [9.853, 0.628, 8.349], [2.889, 5.972, 6.41], [6.051, 10.086, 6.228], [2.047, 7.117, 12.138], [0.377, 4.283, 10.582], [4.785, 4.361, 5.505], [5.195, 9.792, 13.051], [1.446, 3.042, 12.727], [4.028, 2.778, 10.484], [0.041, 0.557, 9.797], [9.567, 6.902, 5.861], [1.036, 1.805, 9.8], [6.417, 9.587, 12.041], [7.639, 6.799, 11.518], [9.976, 4.324, 5.829], [4.895, 9.647, 8.55], [7.15, 6.618, 8.462], [6.222, 2.207, 5.668], [2.276, 5.507, 12.176], [1.418, 7.383, 10.666], [7.487, 4.775, 5.396], [0.604, 3.731, 7.953], [3.409, 4.463, 6.388], [5.507, 8.925, 7.231], [6.265, 3.812, 5.954], [7.304, 3.935, 12.967], [6.567, 7.974, 11.849], [0.049, 7.833, 8.251], [9.435, 1.432, 13.664], [2.859, 7.511, 6.85], [8.975, 7.288, 12.299], [9.984, 9.557, 6.25], [7.709, 10.339, 12.638], [9.77, 0.587, 6.742], [8.832, 3.632, 21.59], [1.839, 8.883, 21.597], [7.083, 10.297, 22.075], [3.583, 1.237, 23.604], [0.188, 4.816, 20.005], [2.835, 1.873, 13.467], [10.421, 0.732, 18.271], [5.334, 2.384, 23.178], [3.37, 7.934, 12.54], [1.473, 1.221, 14.915], [3.588, 8.928, 23.555], [1.411, 8.547, 19.529], [5.263, 7.209, 17.666], [1.836, 6.161, 21.787], [7.085, 6.488, 23.599], [8.643, 4.452, 17.653], [7.084, 5.047, 22.074], [1.835, 3.634, 21.593], [6.682, 8.5, 15.227], [5.338, 3.63, 21.591], [3.584, 10.296, 22.079], [7.112, 4.569, 19.81], [8.834, 8.881, 21.593], [8.696, 3.269, 15.94], [0.086, 6.488, 23.602], [5.333, 0.91, 21.79], [7.085, 1.238, 23.6], [0.356, 2.45, 19.252], [3.6, 5.885, 18.07], [3.78, 4.958, 19.941], [8.834, 2.385, 23.175], [3.586, 3.679, 23.549], [5.28, 4.584, 17.864], [1.837, 7.632, 23.18], [1.835, 0.911, 21.789], [0.084, 1.239, 23.602], [3.586, 6.486, 23.6], [5.078, 9.758, 17.697], [8.537, 1.807, 18.906], [3.445, 2.434, 19.589], [0.085, 10.298, 22.078], [3.585, 5.047, 22.074], [7.059, 5.886, 18.019], [7.014, 7.403, 19.516], [3.784, 0.825, 18.421], [5.224, 3.467, 19.547], [8.718, 9.819, 18.174], [2.228, 4.343, 17.942], [2.749, 10.441, 13.084], [5.335, 7.633, 23.175], [1.835, 2.384, 23.177], [0.084, 8.929, 23.553], [5.212, 8.536, 19.392], [3.599, 10.049, 19.893], [5.689, 1.69, 18.583], [8.834, 0.908, 21.787], [5.283, 4.041, 15.556], [5.333, 8.882, 21.591], [10.227, 8.048, 16.873], [6.838, 9.945, 19.95], [5.335, 6.159, 21.785], [2.038, 1.318, 17.585], [7.082, 8.93, 23.55], [0.276, 10.214, 20.037], [7.085, 3.681, 23.552], [3.261, 7.577, 19.234], [0.082, 3.68, 23.549], [0.084, 5.048, 22.075], [8.835, 7.633, 23.178], [8.836, 6.16, 21.788], [10.161, 7.674, 19.224], [9.14, 3.651, 19.477], [3.55, 5.419, 16.016], [7.252, 0.586, 18.568], [8.367, 4.057, 14.196], [8.526, 8.549, 19.636], [1.792, 3.581, 19.616], [9.705, 1.54, 16.462], [0.604, 3.833, 15.801], [10.361, 5.162, 12.973], [5.836, 3.938, 13.697], [10.092, 9.325, 15.45], [10.308, 0.504, 14.921], [1.664, 5.217, 16.227], [7.693, 7.058, 15.402], [1.035, 9.44, 17.788], [5.163, 8.57, 16.162], [6.667, 5.606, 15.949], [1.852, 2.486, 16.17], [3.58, 2.728, 15.296], [1.334, 6.83, 16.964], [6.789, 2.816, 16.134]]}, "structure_after_r2SCAN": {"cell_angstrom": [10.5, 10.5, 29.0], "elements": "O O O O O O Si O Si Si Si O O O O O Si Si Si O O O O O O Si Si Si O O O Si O O O O Si O O O O Si O O O O Si Si O O Si Si O O Si O O O O O Si Si Si Si O O O Si O O O Si O O Hf O O Hf Hf Hf O O O Hf O O O O Hf O O O Hf O O Hf O O O O Hf O Hf O O Hf O O O O O O Hf Hf Hf O Hf Hf O O O Hf Hf O Hf O O O Hf O Hf O O O O O O O O Hf Hf O O Hf O Ga O Ga Ga O O O O O Ga Ga Ga O Ga O Ga O O O", "tags": "01000110010010111010110110011101111010000110111101110000110000011010101022221112112112212212212122211122122221112211111112221112121121212122221111111111111111111111", "positions_angstrom": [[2.609, 7.785, 8.433], [7.101, 5.384, 11.907], [5.663, 5.964, 8.65], [4.306, 8.141, 6.485], [8.296, 1.01, 6.322], [8.168, 7.058, 17.028], [8.44, 1.29, 12.262], [8.242, 5.737, 7.645], [5.286, 4.387, 8.584], [9.956, 6.626, 13.302], [10.488, 8.053, 6.599], [6.395, 3.799, 7.575], [3.966, 2.317, 11.938], [2.153, 3.563, 5.865], [5.244, 3.732, 10.054], [0.911, 9.693, 9.858], [0.923, 4.378, 12.037], [8.825, 5.439, 6.159], [1.256, 8.191, 9.292], [3.838, 4.085, 7.922], [2.648, 3.621, 9.993], [0.864, 7.423, 13.224], [0.274, 1.742, 6.155], [7.548, 2.641, 11.959], [3.618, 8.868, 14.98], [6.728, 1.001, 6.652], [0.624, 3.317, 6.399], [3.633, 9.152, 13.372], [7.85, 6.883, 9.882], [9.467, 0.845, 11.045], [6.477, 1.127, 8.28], [5.389, 0.471, 9.282], [9.351, 6.661, 14.825], [6.058, 10.518, 10.659], [4.128, 1.447, 9.488], [6.797, 8.0, 7.669], [1.135, 3.356, 9.471], [1.538, 8.068, 6.081], [9.853, 0.628, 8.349], [2.889, 5.972, 6.41], [6.051, 10.086, 6.228], [2.003, 7.019, 12.107], [0.286, 4.242, 10.534], [4.785, 4.361, 5.505], [5.083, 9.793, 13.014], [1.303, 2.947, 12.638], [3.965, 2.774, 10.414], [0.019, 0.557, 9.808], [9.567, 6.902, 5.861], [1.047, 1.782, 9.795], [6.32, 9.668, 12.008], [7.554, 6.872, 11.458], [9.976, 4.324, 5.829], [4.895, 9.647, 8.55], [7.15, 6.618, 8.462], [6.222, 2.207, 5.668], [2.198, 5.407, 12.161], [1.391, 7.321, 10.64], [7.487, 4.775, 5.396], [0.604, 3.731, 7.953], [3.409, 4.463, 6.388], [5.507, 8.925, 7.231], [6.265, 3.812, 5.954], [7.09, 4.004, 12.784], [6.518, 8.079, 11.746], [0.049, 7.833, 8.251], [9.12, 1.602, 13.723], [2.859, 7.511, 6.85], [8.879, 7.272, 12.3], [9.984, 9.557, 6.25], [7.608, 10.432, 12.607], [9.77, 0.587, 6.742], [8.596, 3.524, 21.368], [1.603, 8.775, 21.374], [6.846, 10.188, 21.853], [3.346, 1.129, 23.382], [-0.076, 4.698, 19.788], [2.675, 1.708, 13.288], [10.19, 0.615, 18.087], [5.098, 2.276, 22.956], [3.354, 7.792, 12.504], [1.242, 1.046, 14.682], [3.351, 8.82, 23.333], [1.198, 8.439, 19.294], [5.056, 7.118, 17.466], [1.599, 6.053, 21.565], [6.849, 6.379, 23.377], [8.392, 4.275, 17.398], [6.848, 4.938, 21.851], [1.598, 3.525, 21.37], [6.535, 8.347, 14.998], [5.101, 3.522, 21.369], [3.347, 10.188, 21.856], [6.88, 4.464, 19.594], [8.598, 8.773, 21.371], [8.497, 3.115, 15.623], [-0.151, 6.379, 23.379], [5.096, 0.801, 21.567], [6.848, 1.13, 23.377], [0.119, 2.334, 19.051], [3.371, 5.808, 17.849], [3.577, 4.88, 19.724], [8.597, 2.276, 22.952], [3.349, 3.571, 23.327], [5.048, 4.476, 17.631], [1.6, 7.524, 22.957], [1.598, 0.803, 21.566], [-0.153, 1.131, 23.38], [3.35, 6.377, 23.378], [4.995, 9.702, 17.516], [8.302, 1.65, 18.744], [3.214, 2.34, 19.363], [-0.152, 10.19, 21.855], [3.348, 4.938, 21.851], [6.84, 5.756, 17.8], [6.79, 7.291, 19.315], [3.577, 0.743, 18.197], [4.992, 3.384, 19.32], [8.494, 9.681, 17.967], [1.987, 4.272, 17.779], [2.601, 10.28, 12.875], [5.099, 7.525, 22.953], [1.598, 2.276, 22.955], [-0.153, 8.821, 23.33], [5.004, 8.441, 19.186], [3.381, 9.965, 19.66], [5.473, 1.622, 18.376], [8.598, 0.8, 21.565], [5.059, 3.944, 15.335], [5.096, 8.773, 21.368], [9.996, 7.947, 16.66], [6.606, 9.85, 19.749], [5.099, 6.05, 21.562], [1.823, 1.207, 17.37], [6.845, 8.822, 23.327], [0.056, 10.09, 19.831], [6.848, 3.572, 23.329], [3.055, 7.493, 19.029], [-0.155, 3.572, 23.326], [-0.152, 4.94, 21.852], [8.599, 7.525, 22.956], [8.599, 6.052, 21.565], [9.95, 7.56, 19.021], [8.89, 3.52, 19.234], [3.296, 5.287, 15.816], [7.0, 0.453, 18.326], [8.127, 4.169, 14.022], [8.309, 8.416, 19.417], [1.538, 3.472, 19.4], [9.5, 1.408, 16.315], [0.394, 3.69, 15.614], [10.263, 5.097, 12.907], [5.61, 3.937, 13.471], [9.788, 9.226, 15.232], [10.047, 0.409, 14.768], [1.414, 5.091, 16.083], [7.534, 6.898, 15.205], [0.807, 9.337, 17.562], [5.058, 8.477, 15.993], [6.409, 5.528, 15.75], [1.63, 2.326, 15.924], [3.392, 2.559, 15.1], [1.132, 6.73, 16.802], [6.586, 2.706, 15.842]]}, "run_times": ["melt and quench of 2 cells with the learned potential PET-MAD, 64 runs (164 atoms): 2,658 to 6,344 s each on 4 vCPUs (AMD EPYC, Intel Xeon).", "r²SCAN relaxation, 128 runs (164 atoms): 89 to 1,094 s each on 16 vCPUs (AMD EPYC, Intel Xeon).", "HSE06 single point, 4 runs (164 atoms): 358 to 728 s each on 16 vCPUs (AMD EPYC, Intel Xeon)."]}